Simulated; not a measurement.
{"formula": "RbCoPu2S4", "space_group": "Cmcm", "property": "Bader charges", "method": {"name": "r²SCAN, with Bader's analysis of the density", "program": "our DFT code", "known_error": "In our tests on over 100 crystals, our DFT code's and VASP's mean charges of an element differed by 0.01 e in the median, and by about 0.3 e at most, in perchlorates, where our DFT code's match a calculation with all the electrons."}, "notes": ["Sites are numbered by element in the order of the structure's list, and are given only where an element's atoms differ by 0.05 e or more.", "A Bader charge is not an oxidation state: in a salt it's usually smaller, and in an alloy it also counts how the atoms share the space.", "Our own script averages the atoms' charges, and gives any maximum of the density on a bond between two like atoms of a non-metal or metalloid to those atoms.", "Electrons between the atoms, as in an electride, count as an atom's unless the density has a maximum there.", "The values leave out spin–orbit coupling.", "The remaining notes are on the crystal's structure and ground state.", "A partly filled 5f shell has several states in r²SCAN, and a calculation can end in one that is up to 0.1 eV per atom above the lowest, with another gap and another ranking of the magnetic orders. In our tests, r²SCAN's volumes for metals with moments on plutonium ran from 6% too small to 10% too large.", "The ground state's moments on plutonium are the spins alone, without the orbital moments that spin–orbit coupling brings. The real moments on plutonium, and their order, may be quite different, and in many such metals they vanish.", "DFT can miss strong correlation in the 5f bands of plutonium, so the real states at the Fermi level may be quite different.", "Without a U, r²SCAN can turn an insulating sulfide or selenide with moments into a metal, as r²SCAN did GaV₄S₈ in our tests, though most such metals had no gap in HSE06 either.", "r²SCAN can give a metal moments that are too large, or that the real one lacks, and can choose the wrong order.", "r²SCAN puts the magnetic metals Cr, Fe and Co too low in energy beside many of their compounds, so this crystal's energy above the hull may be too high."], "structure": {"cell": {"a": 4.041, "b": 14.138, "c": 13.696}, "sites": [["Rb", "4c", 0, 0.1087, 0.25], ["Co", "4c", 0, 0.8435, 0.25], ["Pu", "8f", 0, 0.3664, 0.0566], ["S", "4a", 0, 0, 0], ["S", "4c", 0, 0.4243, 0.25], ["S", "8f", 0, 0.2558, 0.6137]], "relaxed_in": "r²SCAN", "starting_structure": "a calculated one from the Alexandria database"}, "values": {"mean_charges_e": {"Rb": 0.81, "Co": 0.64, "Pu": 1.76, "S": -1.24}, "charges_of_unlike_sites_e": {"S1": -1.32, "S2": -1.18, "S3": -1.23}, "mean_basin_volumes_Å3": {"Rb": 26.1, "Co": 13.4, "Pu": 20.8, "S": 28.7}}, "ground_state": {"method": "r²SCAN", "program": "our DFT code", "energy_above_hull_meV_per_atom": 13, "magnetic_order": "antiferromagnetic"}, "run_times": {"this_property": ["Our DFT code, r²SCAN single point with Bader charges (32 atoms, 120 k-points, spin-polarised): 3.4 min on 16 vCPUs (Intel Xeon)."]}}